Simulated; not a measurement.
{"formula": "BiTeI", "space_group": "P3m1", "property": "the optical frequencies, with the atoms that move in each", "method": {"name": "lattice dynamics at Γ, starting from the crystal as relaxed in r²SCAN-L", "program": "VASP 6.6.1", "run_in": "r²SCAN-L", "as_run": ["VASP calculated the vibrations at Γ from displacements in r²SCAN-L, for the relaxed crystal."], "in_general": "The harmonic frequencies at the zone centre of the primitive cell are calculated in the ground state's own method and magnetic order, for a metal or an insulator. They leave out the longitudinal shift, anharmonicity and the rest of the zone, so they can't show that a crystal is stable. Against 15 or more crystals' measurements, r²SCAN's and HSE06's highest frequency was typically 2 or 3% off, more if soft. Our DFT code gives the force constants, or VASP the forces on displaced atoms, from which our own scripts take them. The scripts impose the crystal's symmetry and the acoustic sum rule, and find the modes.", "caveats": ["It is sometimes given in P3, a subgroup of this structure's P3m1."]}, "notes": ["VASP calculated the vibrations at Γ from displacements in r²SCAN-L, for the relaxed crystal."], "values": {"lowest_optical_vibration_at_Γ_in_cm⁻¹": 56, "highest_vibration_at_Γ_without_the_longitudinal_shift_in_cm⁻¹": 148}, "structure": {"cell": {"a": 4.397, "c": 7.279}, "sites": [["Bi", "1a", 0, 0, 0], ["Te", "1b", "1/3", "2/3", 0.2328], ["I", "1c", "2/3", "1/3", 0.7119]], "relaxed_in": "r²SCAN-L", "starting_structure": "a calculated one from the Materials Project"}, "notes_on_the_results": {"notes": ["Optical vibrations at Γ in cm⁻¹, each with the element that has the largest share of its kinetic energy: 56 (×2, 65% I), 97 (70% I), 104 (×2, 72% Te), 148 (50% Te). In a polar crystal these are the transverse frequencies.", "Each element's frequency in cm⁻¹, if one of its atoms moved in every primitive cell, all in step, with the other atoms held, as a root mean square over sites and directions: Bi 77, Te 98 and I 66. The root mean square of all the frequencies at Γ, with the three acoustic ones as zero, is 81 cm⁻¹."]}, "run_times": {"this_calculation": ["VASP, r²SCAN-L forces in one displaced cell for Γ phonons, 6 runs (3 atoms, 144 k-points): 49 s to 2.5 min each on 16 vCPUs, summing to 12 min."]}}